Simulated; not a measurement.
{"formula": "Ba3Gd2P4S16", "space_group": "Pbcn", "property": "a calculation that gave no result", "of": "the gap in a hybrid made for molecules, with unscreened exchange at long range", "method": {"name": "a long-range corrected hybrid, starting from the crystal as relaxed in r²SCAN", "program": "dft", "settings": {"hybrid": "LC-wPBE"}, "in_general": "CAM-B3LYP (Yanai et al., 2004) and LC-ωPBE (Vydrov and Scuseria, 2006) lack a crystal's screening. Spin–orbit coupling and zero-point motion are left out. Allowing for those, in our tests CAM-B3LYP's gaps were 1 to 3 eV too wide in semiconductors and main-group oxides, and LC-ωPBE's 4 to 5, reaching 5 and 7 with partly filled d shells. CAM-B3LYP was within about 1 eV in alkali halides and alkaline-earth fluorides. The DFT code gives the levels and the moments. Our own scripts find the band edges, taking levels between the k-mesh's points from a like hybrid of shorter range."}, "notes": ["Its times may leave out other runs that it had begun."], "structure": {"cell": {"a": 19.313, "b": 10.374, "c": 12.767}, "sites": [["Ba", "4c", 0, 0.1173, 0.25], ["Ba", "8d", 0.2275, 0.2109, 0.608], ["Gd", "8d", 0.0737, 0.3718, 0.8876], ["P", "8d", 0.1033, 0.4959, 0.1399], ["P", "8d", 0.131, 0.0616, 0.9518], ["S", "8d", 0.0176, 0.3881, 0.1004], ["S", "8d", 0.0323, 0.118, 0.9146], ["S", "8d", 0.0694, 0.32, 0.6686], ["S", "8d", 0.1464, 0.0687, 0.1117], ["S", "8d", 0.1497, 0.1158, 0.3948], ["S", "8d", 0.1526, 0.434, 0.2684], ["S", "8d", 0.1682, 0.4938, 0.5152], ["S", "8d", 0.1922, 0.2058, 0.8872]], "relaxed_in": "r²SCAN", "starting_structure": "a measured one from the Crystallography Open Database"}, "notes_on_the_results": {"notes": ["It was stopped before it finished."]}, "run_times": {"this_calculation": ["LC-ωPBE single point, 2 runs (100 atoms, 2 k-points, spin-polarised): 2.6 to 2.7 h each on 32 vCPUs (AMD EPYC).", "The DFT code, double-range-separated hybrid single point with band energies, unfinished, 2 runs (100 atoms, 2 k-points, bands at 1 k-point, spin-polarised): 13 to 20 h each on 32 vCPUs (AMD EPYC).", "PBEsol+U single point (100 atoms, 2 k-points, spin-polarised): 76 s on 16 vCPUs (Intel Xeon).", "Together these used 1210 vCPU-hours."]}}